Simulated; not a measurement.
{"material": "V on GaAs(110)", "family": "semiconductors under one contact", "design": {"semiconductor": "GaAs", "face": "(110)", "contact": "V"}, "name": "V on GaAs(110)", "semiconductor": "GaAs", "semiconductor_face": "(110)", "contact": "V", "contact_structure": "bcc", "contact_space_group": "Im-3m", "spin": "none, so any magnetic order is left out", "terminating_element": null, "segregated_element": null, "method": "Periodic cells of alternating semiconductor and contact, each with two interfaces and its own orientation of the contact, which takes the strain. The learned potential PET-MAD chose each cell's endings and arrangement. Our DFT code then relaxed all but the semiconductor's middle in r²SCAN (PAW, 480 eV). A barrier joins r²SCAN's Fermi level to the bulk's HSE06 band edges through the electrostatic potential in that middle, with spin–orbit coupling in the valence edge. It and the interface energy are means of the cell's two interfaces. The interface energy is against the bulk semiconductor and the strained contact, whose strain energy is the learned potential's, at the chemical potentials given, and against the pure element for any added atoms. A relaxation has settled once its forces are under 0.12 eV/Å and the next step promises under 0.03 eV, or once they are under 0.35 eV/Å and two steps have gained under 0.03 eV.", "check_against_measurements": {"summary": "The calculated electron barriers were compared with 84 published values, for cleanly laid metals and a few silicides on 16 semiconductors, and their difference between two semiconductors under one contact was 0.42 eV off (root mean square), or 0.38 eV without two partly finished cases. Diamond, SiC, GaN and ZnO were then set aside, as their barriers had been 0.6 to 1.2 eV off in separate checks of changing the contact, and on the other eleven it was 0.30 eV off, against 0.58 eV for predicting none, with barriers that were 0.16 eV too low on average, and nearly 0.4 eV on ZnS, ZnTe and CdTe. The difference between two contacts on one III–V crystal was worse than predicting none, and so was that between two nitrides or other such compounds on Si or Ge. On Ge, counting a later comparison, six of the seven contacts that were calculated under 0.35 eV measure 0.49 to 0.60. The ordered alloys, InAs, GaSb, AlSb, AlP, BP, BAs, BeTe, CdSe, the polar faces of CdS, compound contacts on any of these but Si and Ge, hole barriers, interface energies and the effect of changing the face are unchecked.", "properties": {"electron barrier": {"bar": "missed, with an error in a change of 0.42 eV, against a bar of 0.40 and 1.50 for predicting no change, once two partly finished cases are counted", "least_change_taken_as_resolved": "0.45 eV"}}, "failed": {"a barrier's change between two contacts on one III–V crystal": "an error in a change of 0.22 eV, against a bar of 0.40 and 0.17 for predicting no change", "a barrier's change between two nitrides or other such compounds on Si or Ge": "an error in a change of 0.36 eV, against a bar of 0.40 and 0.26 for predicting no change"}}, "notes": ["arsenic's chemical potential is against its layers as r²SCAN relaxed them, which lie much further apart than in grey arsenic", "every interface is clean and at 0 K; the search lets the outer 3 to 4 Å of each crystal mix, which for a reactive metal can take up most or all of the contact, as that may be only 11 Å thick", "the search is short and can miss the lowest arrangement, and the barriers have no image lowering or band bending", "the k-mesh is shifted to leave out the zone's centre, so states at a band's very edge aren't sampled; a negative barrier means that the Fermi level lies in the band, and its size is rough", "VASP supplied the band edges' small steps from the k-mesh to the true extrema, and the spin–orbit shift"], "caution": "Some of these results are doubtful; see the notes after them.", "electron_barrier_eV": 0.29, "hole_barrier_eV": 0.93, "hse06_band_gap_eV": 1.23, "interface_energy_J_per_m2": 0.25, "values_are": "means over the cells", "cells_without_a_result": 0, "barrier_standard_error_eV": 0.21, "barrier_standard_error_is": "from these cells' scatter", "chemical_potentials_against_the_elements_eV": {"Ga": -0.45, "As": -0.45, "V": 0.0}, "cells": [{"contact_face": "(110)", "contact_strains_percent": [-4.9, -4.9], "area_angstrom2": 45.5, "formula": "As27Ga22V43", "electron_barrier_eV": 0.09, "hole_barrier_eV": 1.14, "interface_energy_J_per_m2": -0.05, "k_mesh": [4, 4, 1], "largest_force_eV_per_angstrom": 0.081, "relaxation_settled": true, "thickest_mixed_layer_angstrom": 0.8, "contact_atoms": 43, "contact_atoms_over_3.6_angstrom_from_the_semiconductors": 18, "structure_from_the_learned_potential": {"lattice_angstrom": [[4.01, 5.671, 0.0], [-4.01, 5.671, 0.0], [-1.699, 1.782, 35.897]], "species": ["V", "V", "V", "V", "V", "V", "V", "V", "As", "As", "V", "V", "V", "V", "V", "V", "As", "As", "Ga", "Ga", "Ga", "Ga", "As", "As", "Ga", "As", "Ga", "As", "Ga", "As", "Ga", "As", "Ga", "As", "Ga", "As", "Ga", "As", "Ga", "As", "Ga", "As", "Ga", "As", "Ga", "As", "Ga", "As", "Ga", "As", "Ga", "As", "As", "As", "Ga", "Ga", "Ga", "Ga", "As", "As", "As", "V", "V", "V", "V", "V", "As", "As", "V", "V", "V", "V", "V", "V", "V", "V", "V", "V", "V", "V", "V", "V", "V", "V", "V", "V", "V", "V", "V", "V", "V", "V"], "cartesian_positions_angstrom": [[-0.307, 3.28, -14.536], [3.702, 6.216, -14.541], [-0.305, 6.216, -14.541], [-0.306, 8.95, -14.536], [-2.317, 4.75, -14.486], [1.694, 4.749, -14.497], [1.7, 7.586, -14.444], [-2.309, 7.588, -14.445], [-0.315, 4.746, -12.508], [-0.314, 10.416, -12.508], [-2.307, 6.161, -12.259], [1.703, 6.161, -12.262], [1.698, 3.344, -12.218], [1.698, 9.015, -12.215], [-0.296, 7.589, -12.129], [-0.296, 1.918, -12.129], [1.761, 7.56, -10.268], [-2.248, 7.562, -10.268], [1.298, 4.861, -10.064], [-2.714, 4.862, -10.062], [1.894, 8.494, -7.98], [-2.116, 8.495, -7.98], [-0.091, 4.333, -8.074], [-0.091, 10.004, -8.072], [0.0, 0.0, -6.015], [-2.005, 7.088, -6.015], [0.0, 5.671, -6.015], [2.005, 7.088, -6.015], [2.005, 2.835, -4.01], [0.0, 9.924, -4.01], [-2.005, 2.835, -4.01], [0.0, 4.253, -4.01], [-4.01, 5.671, -2.005], [-2.005, 7.088, -2.005], [0.0, 5.671, -2.005], [2.005, 7.088, -2.005], [2.005, 2.835, 0.0], [0.0, 9.924, 0.0], [-2.005, 2.835, 0.0], [0.0, 4.253, 0.0], [0.0, 0.0, 2.005], [-2.005, 7.088, 2.005], [0.0, 5.671, 2.005], [2.005, 7.088, 2.005], [-2.005, 8.506, 4.01], [0.0, 9.924, 4.01], [-2.005, 2.835, 4.01], [0.0, 4.253, 4.01], [0.0, 0.0, 6.015], [-2.005, 7.088, 6.015], [0.0, 5.671, 6.015], [2.005, 7.088, 6.015], [-0.001, 4.228, 7.986], [-0.001, 9.942, 8.051], [1.974, 8.502, 8.02], [-1.976, 8.502, 8.02], [-0.003, 5.88, 9.713], [-0.002, 11.213, 10.14], [-2.012, 7.257, 10.204], [2.003, 7.258, 10.205], [-0.004, 4.374, 11.764], [-0.007, 6.88, 12.149], [-2.244, 5.415, 12.182], [2.237, 5.415, 12.182], [2.26, 8.417, 12.417], [-2.264, 8.418, 12.417], [-0.002, 9.362, 12.582], [-0.003, 1.194, 12.96], [-0.004, 5.107, 14.257], [1.979, 6.608, 14.526], [-1.985, 6.609, 14.527], [-0.002, 7.927, 14.619], [-2.076, 3.799, 14.664], [2.07, 3.8, 14.662], [-0.002, 10.866, 14.714], [-0.003, 2.525, 14.909], [-0.004, 6.52, 16.79], [-0.003, 9.366, 16.899], [2.02, 5.144, 16.834], [-2.027, 5.143, 16.836], [-0.004, 0.895, 16.904], [1.992, 7.959, 16.897], [-1.998, 7.959, 16.897], [-0.004, 3.783, 16.938], [-0.003, 7.944, 19.142], [-0.003, 10.796, 19.156], [1.997, 6.53, 19.134], [-2.004, 6.53, 19.135], [-0.003, 2.277, 19.169], [-2.014, 3.704, 19.132], [2.01, 3.704, 19.132], [-0.003, 5.122, 19.135]]}, "structure_relaxed_in_r2scan": {"lattice_angstrom": [[4.01, 5.671, 0.0], [-4.01, 5.671, 0.0], [-1.666, 1.754, 35.81]], "species": ["V", "V", "V", "V", "V", "V", "V", "V", "As", "As", "V", "V", "V", "V", "V", "V", "As", "As", "Ga", "Ga", "Ga", "Ga", "As", "As", "Ga", "As", "Ga", "As", "Ga", "As", "Ga", "As", "Ga", "As", "Ga", "As", "Ga", "As", "Ga", "As", "Ga", "As", "Ga", "As", "Ga", "As", "Ga", "As", "Ga", "As", "Ga", "As", "As", "As", "Ga", "Ga", "Ga", "Ga", "As", "As", "As", "V", "V", "V", "V", "V", "As", "As", "V", "V", "V", "V", "V", "V", "V", "V", "V", "V", "V", "V", "V", "V", "V", "V", "V", "V", "V", "V", "V", "V", "V", "V"], "cartesian_positions_angstrom": [[-0.346, 3.281, -14.52], [3.662, 6.237, -14.527], [-0.355, 6.237, -14.524], [-0.355, 8.949, -14.522], [-2.369, 4.754, -14.405], [1.641, 4.76, -14.445], [1.664, 7.602, -14.428], [-2.346, 7.602, -14.435], [-0.38, 4.758, -12.507], [-0.379, 10.429, -12.51], [-2.359, 6.174, -12.302], [1.651, 6.169, -12.301], [1.644, 3.37, -12.208], [1.642, 9.036, -12.2], [-0.347, 7.61, -12.117], [-0.348, 1.941, -12.118], [1.76, 7.559, -10.26], [-2.252, 7.566, -10.263], [1.08, 4.967, -10.134], [-2.928, 4.969, -10.134], [1.955, 8.492, -7.997], [-2.054, 8.492, -7.997], [-0.029, 4.296, -8.047], [-0.029, 9.967, -8.047], [0.0, 0.0, -6.015], [-2.005, 7.088, -6.015], [0.0, 5.671, -6.015], [2.005, 7.088, -6.015], [2.005, 2.835, -4.01], [0.0, 9.924, -4.01], [-2.005, 2.835, -4.01], [0.0, 4.253, -4.01], [-4.01, 5.671, -2.005], [-2.005, 7.088, -2.005], [0.0, 5.671, -2.005], [2.005, 7.088, -2.005], [2.005, 2.835, 0.0], [0.0, 9.924, 0.0], [-2.005, 2.835, 0.0], [0.0, 4.253, 0.0], [0.0, 0.0, 2.005], [-2.005, 7.088, 2.005], [0.0, 5.671, 2.005], [2.005, 7.088, 2.005], [-2.005, 8.506, 4.01], [0.0, 9.924, 4.01], [-2.005, 2.835, 4.01], [0.0, 4.253, 4.01], [0.0, 0.0, 6.015], [-2.005, 7.088, 6.015], [0.0, 5.671, 6.015], [2.005, 7.088, 6.015], [-0.001, 4.222, 7.956], [-0.002, 9.952, 8.036], [1.97, 8.505, 8.045], [-1.973, 8.504, 8.045], [-0.002, 5.884, 9.693], [-0.003, 11.215, 10.145], [-2.022, 7.266, 10.197], [2.016, 7.266, 10.197], [-0.004, 4.395, 11.719], [-0.004, 6.904, 12.1], [-2.258, 5.41, 12.19], [2.25, 5.41, 12.19], [2.253, 8.461, 12.435], [-2.26, 8.461, 12.436], [-0.004, 9.375, 12.56], [-0.004, 1.217, 12.911], [-0.005, 5.082, 14.19], [1.998, 6.599, 14.492], [-2.005, 6.599, 14.491], [-0.004, 7.901, 14.545], [-2.091, 3.801, 14.661], [2.084, 3.8, 14.661], [-0.005, 10.88, 14.696], [-0.002, 2.532, 14.89], [-0.003, 6.446, 16.693], [-0.004, 9.284, 16.904], [2.027, 5.111, 16.803], [-2.037, 5.112, 16.804], [-0.009, 0.873, 16.943], [1.968, 7.901, 16.83], [-1.979, 7.903, 16.833], [-0.006, 3.76, 16.9], [-0.008, 7.894, 19.12], [-0.009, 10.767, 19.188], [1.991, 6.492, 19.067], [-2.022, 6.491, 19.07], [-0.009, 2.234, 19.18], [-2.031, 3.657, 19.066], [2.025, 3.658, 19.066], [-0.009, 5.075, 19.074]]}}, {"contact_face": "(211)", "contact_strains_percent": [4.9, -0.4], "area_angstrom2": 91.0, "formula": "As61Ga59V89", "electron_barrier_eV": 0.5, "hole_barrier_eV": 0.73, "interface_energy_J_per_m2": 0.56, "rough_electron_barriers_at_the_semiconductors_upper_and_lower_faces_from_the_field_in_its_middle_eV": [0.59, 0.41], "k_mesh": [4, 2, 1], "largest_force_eV_per_angstrom": 0.067, "relaxation_settled": true, "thickest_mixed_layer_angstrom": 1.5, "contact_atoms": 89, "contact_atoms_over_3.6_angstrom_from_the_semiconductors": 52, "structure_from_the_learned_potential": {"lattice_angstrom": [[4.01, 5.671, 0.0], [-12.029, 5.671, 0.0], [-2.158, -2.825, 42.531]], "species": ["V", "V", "V", "V", "V", "V", "V", "V", "V", "V", "V", "V", "V", "V", "V", "V", "V", "V", "V", "V", "V", "V", "V", "V", "As", "As", "As", "Ga", "As", "Ga", "V", "Ga", "As", "Ga", "As", "Ga", "As", "Ga", "As", "Ga", "As", "As", "As", "As", "As", "Ga", "Ga", "Ga", "Ga", "Ga", "Ga", "Ga", "Ga", "As", "As", "As", "As", "Ga", "As", "Ga", "As", "Ga", "As", "Ga", "As", "Ga", "As", "Ga", "As", "Ga", "As", "Ga", "As", "Ga", "As", "Ga", "As", "Ga", "As", "Ga", "As", "Ga", "As", "Ga", "As", "Ga", "As", "Ga", "As", "Ga", "As", "Ga", "As", "Ga", "As", "Ga", "As", "Ga", "As", "Ga", "As", "Ga", "As", "Ga", "As", "Ga", "As", "Ga", "As", "Ga", "As", "Ga", "As", "As", "As", "As", "As", "Ga", "Ga", "Ga", "Ga", "Ga", "Ga", "Ga", "As", "As", "Ga", "As", "As", "As", "As", "Ga", "Ga", "As", "Ga", "Ga", "As", "Ga", "Ga", "V", "Ga", "Ga", "V", "As", "As", "V", "V", "V", "V", "V", "V", "As", "As", "V", "V", "V", "V", "V", "V", "V", "V", "V", "V", "V", "V", "V", "V", "V", "V", "V", "V", "V", "V", "V", "V", "V", "V", "V", "V", "V", "V", "V", "V", "V", "V", "V", "V", "V", "V", "V", "V", "V", "V", "V", "V", "V", "V", "V", "V", "V", "V", "V", "V", "V", "V", "V", "V", "V", "V"], "cartesian_positions_angstrom": [[-1.199, 6.762, -17.734], [-2.691, 1.825, -17.732], [-3.737, 6.068, -17.689], [-6.255, 5.405, -17.629], [-9.715, 8.889, -17.63], [-7.213, 9.637, -17.589], [-0.191, 2.511, -17.634], [-8.748, 4.691, -17.6], [0.924, 5.058, -16.667], [-2.631, 8.673, -16.659], [-4.107, 3.661, -16.635], [-1.567, 4.364, -16.563], [-10.108, 6.541, -16.473], [-7.607, 7.231, -16.468], [3.473, 5.782, -16.493], [-5.037, 7.989, -16.392], [-0.222, 7.01, -15.438], [-6.319, 9.906, -15.221], [-2.754, 6.335, -15.292], [-5.302, 5.565, -15.25], [0.719, 2.751, -15.228], [-8.8, 9.133, -15.175], [-1.728, 2.022, -15.129], [-7.841, 4.903, -14.965], [1.728, 5.356, -14.448], [-5.754, 3.085, -14.425], [-6.543, 7.534, -14.29], [-3.186, 3.865, -14.353], [-9.434, 6.822, -14.133], [-0.788, 4.795, -14.202], [-4.162, 8.223, -14.057], [-11.901, 6.108, -14.034], [-4.053, 5.966, -13.143], [-1.783, 2.427, -12.438], [-7.981, 4.43, -12.252], [-9.937, 8.593, -12.17], [-7.91, 10.05, -12.149], [-5.95, 8.575, -11.964], [-0.055, 4.121, -11.946], [-2.017, 8.731, -11.79], [-3.81, 4.091, -11.602], [-10.012, 7.138, -10.128], [-2.032, 1.373, -10.143], [-6.026, 7.091, -10.021], [-1.983, 7.078, -10.0], [-8.054, 5.693, -10.063], [-8.019, 11.381, -10.041], [0.005, 5.626, -10.002], [-3.995, 5.728, -9.809], [-1.989, 2.789, -8.068], [-10.008, 8.496, -8.039], [-6.03, 8.509, -8.006], [-2.005, 8.504, -7.999], [-8.025, 4.25, -8.061], [-8.013, 9.937, -8.05], [0.002, 4.219, -8.014], [-3.997, 4.213, -7.937], [-8.019, 5.671, -6.015], [-6.015, 7.088, -6.015], [-4.01, 5.671, -6.015], [-2.005, 7.088, -6.015], [0.0, 0.0, -6.015], [-10.024, 7.088, -6.015], [0.0, 5.671, -6.015], [-2.005, 1.418, -6.015], [-6.015, 8.506, -4.01], [-8.019, 4.253, -4.01], [-6.015, 2.835, -4.01], [-4.01, 4.253, -4.01], [2.005, 2.835, -4.01], [-8.019, 9.924, -4.01], [-2.005, 2.835, -4.01], [0.0, 4.253, -4.01], [-8.019, 5.671, -2.005], [-6.015, 7.088, -2.005], [-4.01, 5.671, -2.005], [-2.005, 7.088, -2.005], [-12.029, 5.671, -2.005], [-10.024, 7.088, -2.005], [0.0, 5.671, -2.005], [-2.005, 1.418, -2.005], [-6.015, 8.506, 0.0], [-8.019, 4.253, 0.0], [-6.015, 2.835, 0.0], [-4.01, 4.253, 0.0], [2.005, 2.835, 0.0], [-8.019, 9.924, 0.0], [-2.005, 2.835, 0.0], [0.0, 4.253, 0.0], [-8.019, 5.671, 2.005], [-6.015, 7.088, 2.005], [-4.01, 5.671, 2.005], [-2.005, 7.088, 2.005], [0.0, 0.0, 2.005], [-10.024, 7.088, 2.005], [0.0, 5.671, 2.005], [-2.005, 1.418, 2.005], [-6.015, 8.506, 4.01], [-8.019, 4.253, 4.01], [-6.015, 2.835, 4.01], [-4.01, 4.253, 4.01], [-10.024, 8.506, 4.01], [-8.019, 9.924, 4.01], [-2.005, 2.835, 4.01], [0.0, 4.253, 4.01], [-8.019, 5.671, 6.015], [-6.015, 7.088, 6.015], [-4.01, 5.671, 6.015], [-2.005, 7.088, 6.015], [0.0, 0.0, 6.015], [-10.024, 7.088, 6.015], [0.0, 5.671, 6.015], [-2.005, 1.418, 6.015], [-8.03, 9.884, 7.972], [-8.016, 4.25, 8.008], [-4.002, 4.256, 8.028], [-0.003, 4.265, 8.118], [-1.997, 8.524, 7.982], [-10.041, 8.497, 8.0], [-2.01, 2.832, 8.012], [-6.003, 8.488, 8.057], [-8.013, 11.302, 9.943], [-4.034, 5.73, 9.992], [-7.97, 5.652, 10.013], [-10.016, 7.024, 9.967], [-2.03, 7.153, 9.999], [-0.05, 5.757, 10.135], [-1.992, 1.428, 10.047], [-6.018, 7.112, 10.124], [-8.046, 9.628, 11.773], [-7.934, 4.229, 11.975], [1.637, 2.724, 11.967], [-1.959, 3.001, 11.95], [-4.032, 4.349, 12.046], [-1.949, 8.503, 12.041], [-5.712, 8.22, 12.374], [-0.305, 4.877, 12.613], [-11.427, 6.093, 13.097], [-4.276, 6.045, 13.88], [-0.111, 2.712, 13.907], [-1.663, 6.911, 13.899], [-9.092, 4.863, 14.052], [-7.468, 9.457, 14.169], [-2.533, 1.932, 14.159], [2.114, 3.666, 14.48], [-1.777, 4.525, 14.98], [0.587, 5.418, 15.054], [-4.242, 3.699, 15.032], [-5.201, 8.1, 15.088], [-10.16, 6.82, 15.272], [3.249, 5.998, 15.276], [-7.582, 7.329, 15.528], [-2.734, 8.928, 15.469], [-3.122, 6.385, 16.218], [-5.561, 5.709, 16.268], [-0.609, 7.227, 16.327], [-6.486, 10.001, 16.42], [0.487, 2.98, 16.388], [-8.1, 5.06, 16.51], [-1.986, 2.24, 16.49], [-8.948, 9.348, 16.68], [-0.913, 4.838, 17.465], [-3.379, 4.072, 17.459], [-4.319, 8.313, 17.572], [0.173, 0.573, 17.609], [-9.327, 6.954, 17.637], [1.594, 5.57, 17.609], [-5.794, 3.378, 17.716], [-6.722, 7.633, 17.82], [-7.164, 5.245, 18.844], [-5.649, 10.216, 18.83], [-4.657, 5.946, 18.74], [-1.19, 2.434, 18.82], [-8.149, 9.53, 18.927], [0.306, 7.372, 18.788], [1.325, 3.134, 18.801], [-2.197, 6.638, 18.754], [-3.499, 8.522, 20.015], [-5.985, 7.82, 20.109], [-5.001, 3.57, 20.039], [2.476, 5.712, 20.023], [-8.524, 7.109, 20.067], [-0.029, 4.994, 19.977], [-11.039, 6.424, 20.034], [-2.522, 4.294, 19.958], [-3.841, 6.144, 21.205], [-6.364, 5.431, 21.246], [-1.345, 6.843, 21.203], [-9.877, 8.987, 21.245], [-8.862, 4.742, 21.266], [-0.34, 2.612, 21.2], [-7.361, 9.71, 21.259], [-2.85, 1.888, 21.203], [-4.202, 3.751, 22.405], [-2.708, 8.727, 22.439], [-1.685, 4.466, 22.381], [-10.201, 6.603, 22.472], [-5.204, 8.032, 22.463], [3.332, 5.883, 22.43], [-7.712, 7.312, 22.477], [0.819, 5.168, 22.428], [-0.524, 7.035, 23.59], [-3.045, 6.344, 23.586], [-2.029, 2.066, 23.57], [-6.538, 9.895, 23.679], [-5.571, 5.634, 23.596], [-9.045, 9.175, 23.652], [-8.055, 4.94, 23.702], [0.49, 2.791, 23.615]]}, "structure_relaxed_in_r2scan": {"lattice_angstrom": [[4.01, 5.671, 0.0], [-12.029, 5.671, 0.0], [-2.231, -2.951, 42.354]], "species": ["V", "V", "V", "V", "V", "V", "V", "V", "V", "V", "V", "V", "V", "V", "V", "V", "V", "V", "V", "V", "V", "V", "V", "V", "As", "As", "As", "Ga", "As", "Ga", "V", "Ga", "As", "Ga", "As", "Ga", "As", "Ga", "As", "Ga", "As", "As", "As", "As", "As", "Ga", "Ga", "Ga", "Ga", "Ga", "Ga", "Ga", "Ga", "As", "As", "As", "As", "Ga", "As", "Ga", "As", "Ga", "As", "Ga", "As", "Ga", "As", "Ga", "As", "Ga", "As", "Ga", "As", "Ga", "As", "Ga", "As", "Ga", "As", "Ga", "As", "Ga", "As", "Ga", "As", "Ga", "As", "Ga", "As", "Ga", "As", "Ga", "As", "Ga", "As", "Ga", "As", "Ga", "As", "Ga", "As", "Ga", "As", "Ga", "As", "Ga", "As", "Ga", "As", "Ga", "As", "Ga", "As", "As", "As", "As", "As", "Ga", "Ga", "Ga", "Ga", "Ga", "Ga", "Ga", "As", "As", "Ga", "As", "As", "As", "As", "Ga", "Ga", "As", "Ga", "Ga", "As", "Ga", "Ga", "V", "Ga", "Ga", "V", "As", "As", "V", "V", "V", "V", "V", "V", "As", "As", "V", "V", "V", "V", "V", "V", "V", "V", "V", "V", "V", "V", "V", "V", "V", "V", "V", "V", "V", "V", "V", "V", "V", "V", "V", "V", "V", "V", "V", "V", "V", "V", "V", "V", "V", "V", "V", "V", "V", "V", "V", "V", "V", "V", "V", "V", "V", "V", "V", "V", "V", "V", "V", "V", "V", "V"], "cartesian_positions_angstrom": [[-1.205, 6.766, -17.769], [-2.672, 1.821, -17.753], [-3.75, 6.066, -17.666], [-6.312, 5.4, -17.617], [-9.697, 8.902, -17.613], [-7.216, 9.649, -17.589], [-0.173, 2.513, -17.631], [-8.785, 4.688, -17.553], [0.942, 5.062, -16.691], [-2.66, 8.657, -16.688], [-4.131, 3.681, -16.668], [-1.554, 4.35, -16.594], [-10.107, 6.5, -16.415], [-7.644, 7.217, -16.478], [3.512, 5.771, -16.482], [-5.072, 7.977, -16.381], [-0.175, 7.01, -15.517], [-6.333, 9.853, -15.208], [-2.774, 6.312, -15.354], [-5.34, 5.525, -15.266], [0.692, 2.743, -15.268], [-8.792, 9.122, -15.187], [-1.704, 2.026, -15.129], [-7.867, 4.877, -14.885], [1.743, 5.341, -14.445], [-5.759, 3.052, -14.434], [-6.581, 7.484, -14.279], [-3.194, 3.861, -14.397], [-9.476, 6.869, -14.039], [-0.796, 4.809, -14.224], [-4.194, 8.214, -14.094], [-11.89, 6.085, -14.012], [-4.035, 5.952, -13.168], [-1.821, 2.414, -12.431], [-7.964, 4.435, -12.249], [-9.924, 8.598, -12.11], [-7.9, 10.055, -12.096], [-5.93, 8.594, -11.968], [-0.067, 4.098, -11.974], [-1.99, 8.734, -11.829], [-3.808, 4.106, -11.573], [-10.016, 7.141, -10.074], [-2.034, 1.375, -10.128], [-6.028, 7.091, -10.028], [-1.981, 7.081, -10.016], [-8.058, 5.687, -10.057], [-8.019, 11.378, -10.012], [0.006, 5.615, -10.034], [-4.0, 5.735, -9.804], [-1.994, 2.792, -8.075], [-10.014, 8.512, -8.026], [-6.025, 8.509, -8.016], [-1.996, 8.501, -8.016], [-8.017, 4.25, -8.054], [-8.009, 9.939, -8.024], [-0.005, 4.234, -8.016], [-3.994, 4.221, -7.927], [-8.019, 5.671, -6.015], [-6.015, 7.088, -6.015], [-4.01, 5.671, -6.015], [-2.005, 7.088, -6.015], [0.0, 0.0, -6.015], [-10.024, 7.088, -6.015], [0.0, 5.671, -6.015], [-2.005, 1.418, -6.015], [-6.015, 8.506, -4.01], [-8.019, 4.253, -4.01], [-6.015, 2.835, -4.01], [-4.01, 4.253, -4.01], [2.005, 2.835, -4.01], [-8.019, 9.924, -4.01], [-2.005, 2.835, -4.01], [0.0, 4.253, -4.01], [-8.019, 5.671, -2.005], [-6.015, 7.088, -2.005], [-4.01, 5.671, -2.005], [-2.005, 7.088, -2.005], [-12.029, 5.671, -2.005], [-10.024, 7.088, -2.005], [0.0, 5.671, -2.005], [-2.005, 1.418, -2.005], [-6.015, 8.506, 0.0], [-8.019, 4.253, 0.0], [-6.015, 2.835, 0.0], [-4.01, 4.253, 0.0], [2.005, 2.835, 0.0], [-8.019, 9.924, 0.0], [-2.005, 2.835, 0.0], [0.0, 4.253, 0.0], [-8.019, 5.671, 2.005], [-6.015, 7.088, 2.005], [-4.01, 5.671, 2.005], [-2.005, 7.088, 2.005], [0.0, 0.0, 2.005], [-10.024, 7.088, 2.005], [0.0, 5.671, 2.005], [-2.005, 1.418, 2.005], [-6.015, 8.506, 4.01], [-8.019, 4.253, 4.01], [-6.015, 2.835, 4.01], [-4.01, 4.253, 4.01], [-10.024, 8.506, 4.01], [-8.019, 9.924, 4.01], [-2.005, 2.835, 4.01], [0.0, 4.253, 4.01], [-8.019, 5.671, 6.015], [-6.015, 7.088, 6.015], [-4.01, 5.671, 6.015], [-2.005, 7.088, 6.015], [0.0, 0.0, 6.015], [-10.024, 7.088, 6.015], [0.0, 5.671, 6.015], [-2.005, 1.418, 6.015], [-8.029, 9.899, 7.98], [-8.013, 4.276, 8.018], [-3.994, 4.268, 8.024], [0.007, 4.281, 8.1], [-1.996, 8.54, 7.986], [-10.04, 8.501, 8.004], [-1.997, 2.84, 8.024], [-5.999, 8.502, 8.069], [-8.006, 11.299, 9.966], [-4.032, 5.753, 9.986], [-7.971, 5.688, 10.029], [-10.031, 7.053, 9.968], [-2.022, 7.168, 9.991], [-0.033, 5.776, 10.118], [-1.966, 1.454, 10.064], [-6.014, 7.149, 10.136], [-8.033, 9.656, 11.831], [-7.93, 4.272, 11.996], [1.687, 2.805, 11.982], [-1.961, 3.062, 11.955], [-4.037, 4.373, 12.03], [-1.947, 8.518, 12.053], [-5.691, 8.234, 12.426], [-0.219, 4.826, 12.546], [-11.336, 6.147, 13.116], [-4.274, 6.028, 13.909], [-0.074, 2.721, 14.007], [-1.688, 6.95, 13.909], [-9.074, 4.897, 14.068], [-7.45, 9.537, 14.259], [-2.462, 1.907, 14.114], [2.135, 3.733, 14.584], [-1.774, 4.551, 14.976], [0.555, 5.485, 15.077], [-4.171, 3.669, 15.106], [-5.18, 8.113, 15.132], [-10.126, 6.89, 15.34], [3.294, 6.04, 15.293], [-7.561, 7.336, 15.525], [-2.734, 8.91, 15.479], [-3.109, 6.371, 16.258], [-5.544, 5.728, 16.26], [-0.63, 7.237, 16.362], [-6.465, 10.042, 16.454], [0.489, 2.988, 16.444], [-8.066, 5.066, 16.562], [-1.984, 2.258, 16.492], [-8.904, 9.356, 16.794], [-0.911, 4.867, 17.476], [-3.354, 4.075, 17.492], [-4.287, 8.32, 17.601], [0.157, 0.598, 17.622], [-9.293, 6.96, 17.666], [1.591, 5.602, 17.651], [-5.774, 3.38, 17.734], [-6.686, 7.652, 17.841], [-7.121, 5.242, 18.864], [-5.617, 10.232, 18.809], [-4.638, 5.939, 18.728], [-1.194, 2.442, 18.792], [-8.126, 9.539, 18.955], [0.315, 7.366, 18.77], [1.327, 3.153, 18.807], [-2.178, 6.636, 18.79], [-3.473, 8.504, 19.998], [-5.97, 7.805, 20.06], [-4.995, 3.536, 20.022], [2.46, 5.701, 19.996], [-8.516, 7.1, 20.034], [-0.032, 4.982, 19.924], [-11.048, 6.415, 19.965], [-2.523, 4.285, 19.934], [-3.852, 6.102, 21.149], [-6.393, 5.386, 21.227], [-1.355, 6.779, 21.179], [-9.909, 8.94, 21.168], [-8.89, 4.712, 21.183], [-0.351, 2.574, 21.106], [-7.39, 9.671, 21.186], [-2.865, 1.823, 21.124], [-4.246, 3.668, 22.295], [-2.774, 8.64, 22.368], [-1.706, 4.395, 22.267], [-10.26, 6.532, 22.34], [-5.287, 7.963, 22.35], [3.295, 5.823, 22.326], [-7.794, 7.23, 22.373], [0.792, 5.094, 22.341], [-0.573, 6.927, 23.457], [-3.134, 6.234, 23.444], [-2.066, 1.979, 23.398], [-6.629, 9.796, 23.555], [-5.681, 5.524, 23.474], [-9.104, 9.066, 23.531], [-8.179, 4.828, 23.555], [0.448, 2.696, 23.474]]}}], "notes_on_the_results": {"notes": ["in cell 1 the two interfaces together are rich in the semiconductor's anions, as the search could choose among a face's endings and add atoms; a real contact with fewer to draw on could have another barrier", "the chemical potentials given are in the middle of the range that the two crystals allow; the search could add or remove atoms at those, as if from a reservoir, and the interface energy includes what that gained; had the two crystals been their only source, with pure elements left over, the same cells would give about 0.5 J/m², or less if those elements reacted in turn", "at electron barriers under 0.23 eV the Fermi level is inside r²SCAN's own conduction band, whose electrons may hold the barrier up", "in 1 of its 2 cells the two crystals have mixed, so the interface isn't abrupt: the barrier there is that of the mixed layer found, and not of the contact's own crystal and face, and the interface energy includes the heat of that reaction, as far as this thin cell and short search let it go", "the calculated gap is 0.2 to 0.4 eV narrower than the measured one"]}, "run_times": ["structure search with the learned potential PET-MAD, 5 runs (92 to 220 atoms): 439 to 965 s each on 16 vCPUs (AMD EPYC, Intel Xeon).", "r²SCAN relaxation in our DFT code (92 atoms): 132 s on 16 vCPUs (Intel Xeon).", "r²SCAN single point in our DFT code (92 atoms): 255 s on 16 vCPUs (AMD EPYC).", "r²SCAN relaxation in our DFT code (209 atoms): 228 s on 60 vCPUs (AMD EPYC).", "r²SCAN single point in our DFT code (209 atoms): 185 s on 60 vCPUs (AMD EPYC)."]}